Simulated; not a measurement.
{"property": "capture of carriers at a defect's level", "host": "β-Si₃N₄", "formula": "Si3N4", "space_group": "P6_3/m", "defect": "an interstitial N", "symbol": "N_i", "level": "(0/-1)", "method": "Every value is calculated by DFT, and not measured, in our plane-wave PAW DFT code. Each is under its method's name: the screened hybrid HSE06; DD-r²SCAN, which is r²SCAN with a share of 1/ε∞ = 0.248 of unscreened exact exchange; the middle-range hybrid HISS; or plain r²SCAN, whose gap is too narrow. The cell has 168 sites, on r²SCAN's lattice, with one mean-value k-point and smooth cutoffs centred on 480 eV (HSE06 and HISS) and 510 eV (DD-r²SCAN and r²SCAN). Each charge's start came from a search of many sites, shapes and spins in r²SCAN and HSE06. HSE06 relaxed those starts. To find two states that a downhill path joins, one charge's structure is then given the other charge and relaxed. Each method relaxed both states at those spins, and followed each along the line through the minima, with closed shells kept unpolarised. Lower electronic states were searched for at both minima's structures, and not at the other points. The points take a looser SCF tolerance than the default, which moved a test's energy by under 0.2 meV. Where the carrier leaves its orbital on the defect, the difference of the two curves is extended as a straight line. Levels have Kumagai and Oba's correction (Phys. Rev. B 89, 195205), and count from that method's own band edges. The ions beyond the cell are added, as a second vibration that a point charge displaces, to the relaxation energies, Huang–Rhys factors, light, barriers and cross-sections. Cross-sections follow Alkauskas, Yan and Van de Walle (Phys. Rev. B 90, 075202), on each method's anharmonic curves. All take HSE06's electron–phonon coupling with the bands within 26 meV of the edge, uncorrected for the cell's charge, and a point charge's Sommerfeld factor at HSE06's harmonic mean mass. That analysis is by our own code. There is no spin–orbit coupling, dispersion term, vibrational entropy or narrowing of the gap by vibrations.", "lab_check": {"result": "This kind missed most of the marks that were set before it was compared with measurements. Only its levels passed. The figures are HSE06's, mostly for Si, Ge and GaN, and no gate oxide or silicon nitride was checked.", "levels": "Passed in HSE06 and DD-r²SCAN, and missed in the other two. 55 of 57 were found, and missed by 0.13 eV on average (10% of the gap), and by up to 0.67. DD-r²SCAN's missed by 0.13, HISS's by 0.18 and r²SCAN's by 0.28. Differences within a host missed by 0.14 eV, which is 90% of their mean size, though those over 0.2 eV had the right sign in 93% of pairs. The only three in oxides (Ga₂O₃ and ZnO) were all about 0.4 eV too shallow (34 to 71% of their depth). HSE06's gaps of GaN and AlN are 8% too narrow, and the other hybrids' 5 to 16% too wide. Oxides' gaps may be further off.", "relaxation_energies": "Missed. 20 were too large by 0.17 eV on average (53% of the measured mean), as an offset and not a factor, and the other hybrids' were larger still. In GaN about 0.07 eV of that comes from how the measured ones are defined. Changes within a host were good to 28%, and those over 0.1 eV had the right sign in 96% of pairs. Ten phonon energies were 37% too low, largely as they leave out the ions beyond the cell.", "light": "Missed. All 16 energies were too low, by 0.45 eV on average (17%; DD-r²SCAN's missed by 12% and HISS's by 11%) and by up to 1.3 in ZnO, though changes over 0.2 eV within a host all had the right sign. Ten widths in GaN were within 11% on average, but their order was unreliable.", "cross_sections": "Missed badly. 30 of 44 got a value. The 16 that release under three times their relaxation energy were off by a median factor of 10, and by up to 10⁵. The other 14 were off by a median factor of about 6,000, and by up to 10¹⁰ or more, nearly all too low, as were all 7 at attractive centres.", "barriers": "Missed. The cross-sections' own had a value for only 11, which missed by 0.02 eV on average, or as much as their size. Of the 16 classical barriers on the curves, 8 were under 0.1 eV, and the rest were 0.12 to 2.3 eV. So a high barrier or a small cross-section here doesn't show that the real capture is slow."}, "known_error": "A random sample, of 69 levels of 25 defects, was repeated in HSE06 in a cell about twice as large, at one k-point. In gaps over 2 eV the levels moved by 0.3% of the gap on average, the relaxation energies by 1.5% of their mean and the barriers by 5% of theirs. In narrower gaps those were 1.3%, 7% and 27%, the last mostly in a few cases. Cross-sections typically moved under twofold, but at worst by over 10⁵ (in Ge). By the later, fuller set of those repeats, about one in nine distances between the minima, and one in seven Huang–Rhys factors, moved by 10% or more. Searching 26 crossings in all coordinates changed their barriers by about 20% of their mean, and lowered 5 by over 0.1 eV. In a small cell, VASP's HSE06 repeated 172 sums of the two relaxation energies to 0.3% of their mean in the wider gaps, and to 0.5% in the narrower. In one more it ended in another electronic state, and was 55% higher. A barrier that rests on an extended curve is rough. Searching 47 defects again, with three times the random moves, found a state that was over 0.1 eV lower at 5 of their 154 stable charges (3%), all in oxides.", "definitions": "Q is the mass-weighted distance along the straight line from the higher charge's minimum (x = 0) to the lower's (x = 1). A charge's relaxation energy is its energy at the other's structure above its own minimum. Its phonon energy is from the cell's curvature along Q about that minimum, and its Huang–Rhys factor counts the phonons in its relaxation. A barrier on the curves is the least classical energy at which the two states meet, with the carrier at its band's edge. Tunnelling or a crossing off the line can make a real activation energy far lower, and a repulsive centre's field adds to it. Marcus's is (released − λ)²/4λ, for the mean relaxation energy λ, where the two are within twofold. A capture is inverted if it releases more than the final charge's relaxation energy. Light's energies are vertical ones, between the level and that band's edge. They're given where they lie in the gap and both charges keep the carrier on the defect, and don't show that it glows. A width is at half height, for a Gaussian. It takes one vibration along the line for all those in the cell, and so is narrower than they would give wherever soft and stiff ones both take part. A cross-section is for direct capture by many phonons alone, into one final structure, and is the coefficient over √(3kT/m), with the density-of-states mass. It leaves out capture through excited or hydrogen-like states, other vibrations, Auger capture and light, so a real one can be far larger. The carrier is taken to be in its band, though many oxides trap holes by themselves. A host's atom between the sites, with an empty site beside it, has sometimes just swung aside by about 1 Å, with its bonds whole. A small v is a vacancy.", "band_gap_eV": {"HSE06": 5.77, "DD-r²SCAN": 6.95, "HISS": 6.62, "r²SCAN": 4.99}, "level_above_valence_band_eV": {"HSE06": 1.84, "DD-r²SCAN": 2.45, "HISS": 2.43, "r²SCAN": 1.2}, "distance_between_the_minima_u½Å": {"HSE06": 2.36, "DD-r²SCAN": 2.27, "HISS": 2.28, "r²SCAN": 2.3}, "longest_move_of_an_atom_Å": {"HSE06": 0.34, "DD-r²SCAN": 0.33, "HISS": 0.34, "r²SCAN": 0.33}, "part_of_each_relaxation_energy_from_ions_beyond_the_cell_eV": 0.21, "states": [{"charge": 0, "net_spin_μB": 1, "structure_in_HSE06": "One N lies 0.76 Å from a 3-fold site of N, with 1 N at 1.33 Å and 2 Si at 1.72 to 1.82 Å. Of the host's other atoms, these have drawn apart: N–Si from 1.73 to 2.58 Å.", "relaxation_is_a_rough_one_from_an_extended_curve_in": "r²SCAN", "relaxation_energy_eV": {"HSE06": 1.49, "DD-r²SCAN": 1.58, "HISS": 1.65, "r²SCAN": 1.28}, "phonon_energy_meV": {"HSE06": 44, "DD-r²SCAN": 46, "HISS": 45, "r²SCAN": 44}, "Huang_Rhys_factor": {"HSE06": 31.0, "DD-r²SCAN": 32.0, "HISS": 33.0, "r²SCAN": 26.0}}, {"charge": -1, "net_spin_μB": 0, "structure_in_HSE06": "One N lies 0.95 Å from a 3-fold site of N, with 1 N at 1.51 Å and 3 Si at 1.70 to 2.15 Å. Of the host's other atoms, these have drawn apart: N–Si from 1.73 to 2.31 Å.", "relaxation_energy_eV": {"HSE06": 1.66, "DD-r²SCAN": 1.7, "HISS": 1.74, "r²SCAN": 1.56}, "phonon_energy_meV": {"HSE06": 50, "DD-r²SCAN": 52, "HISS": 54, "r²SCAN": 48}, "Huang_Rhys_factor": {"HSE06": 31.0, "DD-r²SCAN": 30.0, "HISS": 30.0, "r²SCAN": 30.0}}], "electron_capture": {"reaction": "N_i(0) + e⁻ → N_i(-1)", "centre": "neutral", "energy_released_eV": {"HSE06": 3.93, "DD-r²SCAN": 4.5, "HISS": 4.2, "r²SCAN": 3.79}, "Marcus's_barrier_eV": {"HSE06": 0.88, "DD-r²SCAN": 1.24, "HISS": 0.93, "r²SCAN": 0.98}, "emitted_light_eV": {"HSE06": 2.27, "DD-r²SCAN": 2.79, "HISS": 2.46, "r²SCAN": 2.22}, "its_width_at_0_K_eV": {"HSE06": 0.68, "DD-r²SCAN": 0.7, "HISS": 0.7, "r²SCAN": 0.68}, "absorbed_light_that_frees_the_carrier_eV": {"HSE06": 5.42, "DD-r²SCAN": 6.08, "HISS": 5.85}, "direct_multiphonon_cross_section_at_300_K_cm²": {"HSE06": 1.1e-23, "DD-r²SCAN": "under 1e-24", "HISS": "under 1e-24", "r²SCAN": 3e-23}, "in_HSE06": {"coupling_eV_per_u½Å": 0.013, "coupling_taken_at": "N_i(-1)", "Sommerfeld_factor_at_300_K": 1.0, "coefficient_at_300_K_cm³_per_s": 1.5e-16, "cross_section_cm²": {"150 K": 2.7e-24, "450 K": 6.6e-23}, "its_activation_energy_near_300_K_eV": 0.09}}, "hole_capture": {"reaction": "N_i(-1) + h⁺ → N_i(0)", "centre": "attractive", "energy_released_eV": {"HSE06": 1.84, "DD-r²SCAN": 2.45, "HISS": 2.43, "r²SCAN": 1.2}, "barrier_rests_on_an_extended_curve_in": "HSE06, DD-r²SCAN, HISS and r²SCAN", "barrier_on_the_curves_eV": {"HSE06": 0.03, "r²SCAN": 0.0}, "Marcus's_barrier_eV": {"HSE06": 0.01, "DD-r²SCAN": 0.1, "HISS": 0.08, "r²SCAN": 0.01}, "emitted_light_eV": {"HSE06": 0.35, "DD-r²SCAN": 0.87, "HISS": 0.78}, "its_width_at_0_K_eV": {"DD-r²SCAN": 0.65}, "absorbed_light_that_frees_the_carrier_eV": {"HSE06": 3.5, "DD-r²SCAN": 4.16, "HISS": 4.16, "r²SCAN": 2.77}, "doubts_on_the_cross_section": "A value over 4.2e-14 cm² passes what s-wave scattering allows at 300 K, so it only shows that the capture is very fast.", "direct_multiphonon_cross_section_at_300_K_cm²": {"HSE06": 5.5e-14, "DD-r²SCAN": 3.5e-15, "HISS": 8.3e-15, "r²SCAN": 9.9e-14}, "its_range_among_the_hybrids_in_decades": 1.2, "in_HSE06": {"coupling_eV_per_u½Å": 0.022, "coupling_taken_at": "N_i(0)", "Sommerfeld_factor_at_300_K": 21.0, "coefficient_at_300_K_cm³_per_s": 6.4e-07, "cross_section_cm²": {"150 K": 1e-13, "450 K": 4e-14}, "its_activation_energy_near_300_K_eV": -0.02}}, "agreement_between_methods": {"the_level_lies": {"in the gap's lower half": "HSE06, DD-r²SCAN, HISS and r²SCAN"}, "the_lower_barrier_on_the_curves_is": {"the hole's": "HSE06, DD-r²SCAN, HISS and r²SCAN"}, "the_electron's_capture_is": {"inverted": "HSE06, DD-r²SCAN, HISS and r²SCAN"}, "the_hole's_capture_is": {"inverted": "HSE06, DD-r²SCAN and HISS", "not inverted": "r²SCAN"}, "range_of_λ_among_the_hybrids_as_percent_of_its_mean": 7}, "atoms_in_HSE06": {"orbital_that_takes_the_carrier": "By Löwdin's projections at x = 0.5 and one k-point, which can make like atoms differ, it has 42% on N1 (mostly p) and 33% on N2 (mostly p), and 1% on the half of the atoms that is furthest from the defect.", "bonds_and_near_distances_that_change_most_Å_from_0_to_-1": ["Si3–N1 2.636 → 2.151", "N2–N1 1.327 → 1.509", "N6–Si3 1.734 → 1.834", "N2–Si2 1.771 → 1.730", "Si2–N5 1.752 → 1.791", "Si2–N1 1.819 → 1.849"], "columns": "atom | place at x = 0, in Å from the defect's middle | move to x = 1, in Å | moments at x = 0 and 1, in μB | Bader charges likewise", "nearest_atoms": ["N1 | 0.00 0.00 0.00 | -0.34 0.01 0.05 | 0.40 0.00 | -1.20 -1.60", "N2 | 0.69 0.94 0.63 | 0.13 -0.15 -0.03 | 0.34 0.00 | -1.32 -1.63", "Si1 | 0.45 -1.62 0.38 | -0.02 0.15 -0.01 | 0.03 0.00 | 3.18 3.19", "Si2 | 0.37 1.44 -1.04 | -0.01 -0.05 0.09 | 0.02 0.00 | 3.22 3.22", "Si3 | -2.43 -0.92 0.44 | 0.15 0.07 -0.01 | 0.01 0.00 | 3.19 3.18", "N3 | -2.51 0.04 -1.01 | -0.10 0.01 -0.04 | 0.03 0.00 | -2.38 -2.38", "N4 | -2.41 0.06 1.88 | -0.06 0.01 0.04 | 0.01 0.00 | -2.38 -2.39", "N5 | 1.76 2.52 -1.06 | -0.03 0.03 0.01 | 0.01 0.00 | -2.37 -2.38", "N6 | -3.85 -1.91 0.45 | 0.07 0.02 0.00 | 0.00 0.00 | -2.39 -2.37"]}, "curves_in_HSE06": {"columns": "x | Q in u½Å | the cell's energy in eV above its own minimum, of N_i(0) | of N_i(-1). Brackets mark a point that the curve leaves out, as one charge's electrons are changing their state there or before it, and a dash one that wasn't obtained.", "points": ["-1.46 | -3.45 | 2.644 | (6.101)", "-1.09 | -2.58 | 1.424 | 4.699", "-0.70 | -1.66 | 0.587 | 3.459", "-0.32 | -0.76 | 0.128 | 2.338", "0.00 | 0.00 | 0.000 | 1.450", "0.25 | 0.59 | 0.083 | 0.855", "0.50 | 1.18 | 0.338 | 0.394", "0.75 | 1.77 | 0.754 | 0.101", "1.00 | 2.36 | 1.282 | 0.000", "1.30 | 3.06 | (1.774) | 0.152", "1.58 | 3.74 | – | 0.622", "1.86 | 4.39 | – | 1.438", "2.12 | 5.00 | – | 2.657"]}, "host_crystal": {"primitive_cell_Å": ["0.0000 0.0000 -2.9061", "3.8027 -6.5865 0.0000", "-7.6055 0.0000 0.0000"], "supercell_matrix": [[0, 2, 1], [0, 1, -1], [-4, -1, 0]], "nearest_image_Å": 13.2, "means_over_directions_in_r²SCAN": {"optical_permittivity": 4.02, "static_permittivity": 7.75, "mean_longitudinal_optical_phonon_meV": 130}, "masses_of_one_band_and_valley_in_HSE06": {"electron": {"density_of_states": 0.71, "harmonic_mean": 0.47}, "hole": {"density_of_states": 1.0, "harmonic_mean": 0.96}}}, "notes_on_the_results": {"notes_with_values_in_HSE06_unless_they_name_another_method": ["This N_i(0) lies 0.30 eV above the lowest that was found at that charge, and so is metastable. The level between the two charges' lowest states is at 2.14 eV from the valence band's edge."]}, "run_times": ["HSE06 relaxation and search for lower electronic states in our DFT code, 4 runs (169 atoms): 15 to 20 s each on one H200.", "HSE06 in our DFT code: both charges' relaxations, the points of both curves, and the searches for lower electronic states (169 atoms): 96 s on one H200.", "HSE06 relaxation of the perfect supercell, and band edges in the primitive cell, in our DFT code (168 atoms): 27 s on one H200.", "HSE06 electron–phonon couplings with the band edges in our DFT code (169 atoms): 79 s on one H200.", "DD-r²SCAN in our DFT code: both charges' relaxations, the points of both curves, and the searches for lower electronic states (169 atoms): 128 s on one H200.", "DD-r²SCAN relaxation of the perfect supercell, and band edges in the primitive cell, in our DFT code (168 atoms): 17 s on one H200.", "HISS in our DFT code: both charges' relaxations, the points of both curves, and the searches for lower electronic states (169 atoms): 138 s on one H200.", "HISS relaxation of the perfect supercell, and band edges in the primitive cell, in our DFT code (168 atoms): 37 s on one H200.", "r²SCAN in our DFT code: both charges' relaxations, the points of both curves, and the searches for lower electronic states (169 atoms): 755 s on 32 vCPUs (Intel Xeon).", "r²SCAN relaxation of the perfect supercell, and band edges in the primitive cell, in our DFT code (168 atoms): 12 s on 32 vCPUs (AMD EPYC)."]}